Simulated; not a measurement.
{"fragment": "CH3C(O)CC(CH2)O", "formula": "C5H5O2", "face": "Mo(110)", "about": "Part of a network of reactions for the thermal atomic layer deposition of Mo on itself. The slab was cut from the crystal at rev-vdW-DF2's lattice (a = 3.149 Å), and is 6.7 Å thick, with its lowest 50% of atoms held. In rev-vdW-DF2's tests of this slab with Cl, CO and an adatom, a finer k-mesh than the energies' moved an energy of adsorption by up to 0.03 eV (1.5%), a wider cell (where the site was the same) by 0.02 eV (0.8%), and more held layers by 0.02 eV (0.9%), where the percentages are of those energies' mean size. ", "method": "Plane-wave PAW DFT. rev-vdW-DF2 made the structures and vibrations, from starts that learned potentials proposed, and r²SCAN+rVV10, optB88-vdW and RPBE are single points on those structures. optB88-vdW is close kin to rev-vdW-DF2, so their agreement shows little, and RPBE has no dispersion, so it binds large fragments too weakly. A star marks what is adsorbed. Each fragment is alone in its cell on a clean face, where a film that grows is crowded and rough. Energies are electronic, with no zero-point energy unless they say so. The slab is Mo64, with its lowest 32 atoms held, in a cell of 1.12 nm² by 25 Å, with a dipole correction. Its k-mesh is 2×2 shifted for structures and 3×3 for energies, which are extrapolated from a Gaussian smearing of 0.2 eV. Each energy had a search for lower electronic states. rev-vdW-DF2's also tested for a magnet, and the other methods have spin only where it found one. Free molecules and solids were relaxed in rev-vdW-DF2 too, in cells and meshes of their own, and each method has one cutoff for them and the slab. Atoms count as bonded within 1.22 times the sum of their covalent radii plus 0.1 Å, and hollows of different stacking aren't told apart. Wavenumbers are with the slab held still, so by the reduced mass the stretch of a bond to one of its atoms is too low, by up to about half where that atom is much the lighter.", "search": "The learned potential PET-MAD relaxed 112 starts, which were made by docking it at random sites. It then tried 96 changes to the lowest. Another learned potential relaxed 144 more starts. DFT relaxed 5 of the proposed structures.", "known_errors": ["Against 9 binding energies of H, O and small molecules on Ru, Rh and Ir, derived from measurements, the mean absolute error was 0.33 eV (29% of the mean size) in rev-vdW-DF2, 0.49 (43%) in r²SCAN+rVV10, 0.33 (29%) in optB88-vdW and 0.29 (25%) in RPBE. In rev-vdW-DF2, all of them were too strong. RPBE's error is mostly that of NH₃ and two alkanes, which it binds too weakly or not at all. In rev-vdW-DF2, 7 differences between them of over 0.2 eV (0.61 on average) were 25% off, and 100% had the right sign. So rev-vdW-DF2 missed our pass mark (0.2 eV and 25%, with differences under 50% off and 85% right in sign). Trends between faces are barely tested. No measured case had a halogen, a precursor or a large ligand, or was on Mo or a compound.", "A random 75 early fragments were searched again, about three times as hard and from another seed. In rev-vdW-DF2 that found a state over 0.1 eV lower (3% of a mean formation energy) in 6 of them, by at most 0.8 eV. The larger ones among them had had about 50 to 65 starts on PET-MAD, where later ones have 112."], "first_starts_that_became_something_else_on_PET-MAD": {"CH3CCC(CH2)O* + O*": 1, "CH3C(O)CCCH2* + O*": 1}, "formation_energy_eV": {"reaction": "5 CH4(g) + 2 H2O(g) → CH3C(O)CC(CH2)O* + 9.5 H2(g)", "rev-vdW-DF2": 2.91, "r²SCAN+rVV10": 3.4, "optB88-vdW": 2.81, "RPBE": 5.4, "range": "2.59 eV, 71% of their mean size (0.59 eV without RPBE)", "signs": "agree"}, "in_rev-vdW-DF2": {"bonded": "C to 1 Mo (×2); C to 2 Mo (×2); O to 2 Mo (×2)", "bonds_to_the_slab_Å": {"C1–Mo(s)": [2.37], "C4–Mo(s)": [2.56, 2.57], "O5–Mo(s)": [2.14, 2.19], "C6–Mo(s)": [2.15, 2.27], "C7–Mo(s)": [2.45], "O12–Mo(s)": [2.13, 2.19]}, "own_bonds_Å": {"C1–C4": 1.4, "C4–O5": 1.39, "C4–C6": 1.45, "C6–C7": 1.4, "C7–C8": 1.5, "C7–O12": 1.4}, "bader_charge_e": -1.86, "bader_charges_e": {"C1": -0.2, "C4": 0.39, "O5": -1.08, "C6": -0.45, "C7": 0.38, "C8": 0.04, "O12": -1.1}, "work_function_eV": {"clean": 4.84, "with_it": 4.35}, "d_band_centre_of_the_bonded_atoms_when_clean_eV": -0.21, "largest_move_of_a_slab_atom_Å": 0.16, "wavenumbers_cm-1": "83 106 150 163 203 244 263 281 284 356 414 455 482 544 572 600 644 777 794 860 912 992 1013 1121 1136 1301 1350 1398 1414 1432 1476 2930 2999 3037 3045 3127", "poses_and_their_eV_above_it_on_the_structures_mesh": [["C to 1 Mo (×2); C to 2 Mo (×2); O to 2 Mo (×2)", 0.0], ["C to 2 Mo (×3); O to 2 Mo (×2); C to 3 Mo", 0.07], ["C to 1 Mo (×2); O to 2 Mo; C to 2 Mo (×2); O to 3 Mo", 0.09], ["C to 1 Mo (×2); O to 2 Mo; C to 3 Mo (×2); O to 3 Mo", 0.19], ["C to 1 Mo (×2); C to 2 Mo; O to 2 Mo (×2); C to 3 Mo", 0.26]], "structure_Å": "C1 0.00 0.00 2.42; H2 -1.00 0.23 2.80; H3 0.48 -0.89 2.84; C4 0.80 1.08 2.03; O5 0.18 2.29 1.71; C6 2.21 1.25 1.73; C7 3.36 0.57 2.15; C8 3.50 -0.31 3.36; H9 4.31 -1.04 3.22; H10 3.75 0.32 4.23; H11 2.57 -0.85 3.57; O12 4.57 1.12 1.72; Mo(s) -0.25 -0.18 0.07; Mo(s) 1.66 2.57 0.12; Mo(s) -1.16 2.54 0.07; Mo(s) 2.50 -0.17 -0.03; Mo(s) 5.30 -0.06 0.09; Mo(s) 4.31 2.55 0.08"}, "run_times": ["a search for a fragment's poses with the learned potential PET-MAD (76 atoms): 638 s on 16 vCPUs (Intel Xeon).", "relaxations with a learned potential, and not DFT (76 atoms): 22 s on one shared H100.", "rev-vdW-DF2 relaxation of a slab, 6 runs (64 to 76 atoms): 29 to 296 s each on 16 vCPUs (AMD EPYC, Intel Xeon).", "rev-vdW-DF2 single point on a slab, with a search for lower electronic states, 4 runs (64 to 76 atoms): 20 to 615 s each on 16 vCPUs (AMD EPYC, Intel Xeon).", "r²SCAN+rVV10 single point on a slab, with a search for lower electronic states, 2 runs (64 to 76 atoms): 166 to 173 s each on 16 vCPUs (AMD EPYC).", "optB88-vdW single point on a slab, with a search for lower electronic states, 2 runs (64 to 76 atoms): 41 to 60 s each on 16 vCPUs (AMD EPYC).", "RPBE single point on a slab, with a search for lower electronic states, 2 runs (64 to 76 atoms): 45 to 69 s each on 16 vCPUs (AMD EPYC).", "rev-vdW-DF2 force constants of an adsorbate by finite differences in the DFT code, 2 runs (76 atoms): 569 to 601 s each on 16 vCPUs (AMD EPYC)."]}